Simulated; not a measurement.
{"formula": "TiPd6Au", "space_group": "P4/mmm", "property": "optical response and colour of a metal", "method": {"name": "r²SCAN", "program": "dft", "known_error": "In our tests on 21 metals, its reflectance near 633 nm missed the measured one by 4 percentage points in the median, but by 19 to 28 in copper, TiN and AuAl₂, and in an earlier test by 38 in VN."}, "notes": ["The spectrum is that of independent particles, without local fields or spin–orbit coupling. The free electrons' damping isn't calculated, but taken as 0.1 eV. The transitions between bands are smeared by 0.1 eV, and their lifetimes, which would smooth peaks and dips, are left out.", "A reflectance is a flat surface's at normal incidence, and the colour is that of its mirror reflection in daylight. They and ε are means over polarisations. The film is free-standing and has that mean ε, and the sunlight is AM1.5G. The sphere is far smaller than the wavelength, and a value for a range is a mean over photon energy.", "The lowest plasmon is taken as the first energy at which ε₁ rises through zero with an ε₂ under 2, or under 5 if that zero is sharp. The strongest peak of energy loss can lie far higher. Over 8 eV ε₁ often grazes zero, so the plasmon can be many eV wide, and another zero could have counted. Its energy hasn't been tested against measurement."], "values": {"unscreened_plasma_energy_of_free_electrons_eV": 4.53, "least_unscreened_plasma_energy_over_polarisations_eV": 4.24, "polarisation_of_plasmon_and_onset": "none, as they are those of the mean ε", "lowest_plasmon_eV": 8.28, "interband_onset_eV": null, "reflectance_percent": {"450 nm": 67, "550 nm": 68, "633 nm": 69, "650 nm": 68}, "permittivity_at_633_nm": {"ε1": -9.8, "ε2": 43}, "interband_ε2": {"0.5 eV": 59, "0.75 eV": 60, "1 eV": 38, "1.25 eV": 30, "1.5 eV": 37, "2 eV": 40, "3 eV": 15, "5 eV": 5.4}, "plasmonic_quality_−ε1/ε2_at_633_nm": 0.23, "colour_CIELAB": {"L*": 86, "a*": 1, "b*": 1, "C*": 1}, "sunlight_absorbed_by_an_opaque_piece_percent": 34, "daylight_through_a_10_nm_film_percent": 12, "width_of_hyperbolic_range_eV": 0.0, "absorption_of_a_small_sphere_in_water_um2_per_um3": {"400 to 700 nm": 9.8, "700 to 1350 nm": 3.6}, "mean_interband_ε2_from_800_to_2500_nm": 44}, "structure": {"cell": {"a": 5.597, "c": 3.874}, "sites": [["Ti", "1a", 0, 0, 0], ["Pd", "2f", 0, 0.5, 0], ["Pd", "4k", 0.2425, 0.2425, 0.5], ["Au", "1c", 0.5, 0.5, 0]], "relaxed_in": "r²SCAN", "starting_structure": "a calculated one from the Alexandria database"}, "ground_state": {"method": "r²SCAN", "program": "dft", "energy_above_hull_meV_per_atom": 5, "magnetic_order": "none"}, "notes_on_the_results": {"notes": ["The free electrons' plasma energy is 4.53 eV (4.7 across c and 4.2 along c). The mean ε₁ first rises through zero at 1.15 eV, but with an ε₂ of 30 that is too damped to count as a plasmon. The lowest zero that is sharp, or has little loss, is the plasmon at 8.28 eV.", "Up to 8 eV, the mean ε₂ of the transitions between bands has a local peak of 48 at 1.8 eV. It is already over 1 at 0.3 eV, the lowest energy that is looked at, so no onset is given. A clear window, in which it stays under 1 just above the plasmon, is looked for only where the plasmon lies under 5 eV.", "At 633 nm, depending on the polarisation, it reflects 70% across c and 67% along c, a contrast of 3 points.", "The absorption of a small sphere of it in water has no strong, clear peak between 0.5 and 5 eV, but rises to 99 μm² per μm³ by 5 eV. The sphere's plasmon needs ε₁ near −3.5 and a small ε₂.", "From 0.60 eV to 0.83 eV, ε₁ is negative for one polarisation and positive for another, and that is the widest of several such stretches. But to count as hyperbolic it has to be larger in size than ε₂ in both, and no such range is 0.05 eV wide. Within that stretch it comes nearest at 0.72 eV, where ε is −19 + 67i across c and 8.2 + 63i along c."]}, "run_times": {"this_property": ["r²SCAN single point with independent-particle optics (8 atoms, 504 k-points, 252-point k-mesh for the optics, 144 bands, k·p interpolation between the k-points): 2.1 min on 4 vCPUs (AMD EPYC)."]}}